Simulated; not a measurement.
{"formula": "CaNi5Ge3", "space_group": "P4/mbm", "property": "orbital make-up of the electronic states", "method": {"name": "r²SCAN, with Löwdin's projections of the states", "program": "our DFT code", "known_error": "In our tests on 61 crystals, our DFT code and VASP agreed within 0.05 eV on a centre and 1 point on a share nine times in ten, but another choice of orbitals often changes a share by 10 to 60% of itself, and typically moves a centre by 0.1 eV, or by 0.3 for an early metal's d and 0.7 for a metal's p."}, "notes": ["Our DFT code projects the states on free atoms' orbitals, made orthogonal by Löwdin's method, and our own script averages over energy, so counts and shares are approximate.", "A shell's centre is the mean energy of the middle 80% of its filled states, over all its element's atoms, and its marks are the means around their 10% and 90% points. Its count includes its share of the bonds, so a formally empty shell has one too.", "Energies are from the Fermi level, and states are counted down to −12 eV, or −17 for Ge 4s and Ge 4p. A shell may have gaps between its marks, so its centre is a mean and needn't be a level. Weight in a distant band can pull a mark far out, and the centre too.", "Densities of states are of both spins, and are converged to about 5%, except beside narrow peaks and in dips. Those at the Fermi level are averaged over about 0.1 eV, so beside a steep edge they take in its tail.", "The rest of the states lies in shells that aren't named, such as most elements' outer s, or in no orbital, as between the atoms. Most metals' empty p shells aren't projected on, so their neighbours' counts and shares take in part of that weight.", "The empty d shell of Ca is projected on for the shares, and not for the counts.", "The d shell of Ca is wide enough to take in part of the neighbours' states, so its weight at the Fermi level can be too high."], "structure": {"cell": {"a": 8.046, "c": 7.77}, "sites": [["Ca", "4g", 0.2485, 0.7485, 0], ["Ni", "2b", 0, 0, 0.5], ["Ni", "2c", 0, 0.5, 0.5], ["Ni", "16l", 0.0253, 0.2462, 0.3234], ["Ge", "4e", 0, 0, 0.1651], ["Ge", "4f", 0, 0.5, 0.1712], ["Ge", "4h", 0.2261, 0.7261, 0.5]], "relaxed_in": "r²SCAN", "starting_structure": "a calculated one from the Materials Cloud three-dimensional crystals database, as copied in the data set Massive Atomic Diversity"}, "values": {"filled_shells": {"Ni 3d": {"electrons_per_atom": 8.9, "centre_eV": -2.08, "lower_mark_eV": -3.8, "upper_mark_eV": -0.8}, "Ge 4s": {"electrons_per_atom": 1.5, "centre_eV": -9.5, "lower_mark_eV": -11.1, "upper_mark_eV": -4.3}, "Ge 4p": {"electrons_per_atom": 3.3, "centre_eV": -3.87, "lower_mark_eV": -6.6, "upper_mark_eV": -1.2}}, "states_at_the_fermi_level_per_eV_per_atom": 0.41, "mean_states_per_eV_per_atom_in_ranges_from_the_fermi_level": {"−1.5 to 0 eV": 1.24, "−0.3 to 0 eV": 0.5, "0 to 0.3 eV": 0.46, "0 to 1.5 eV": 0.42}, "shares_at_the_fermi_level_percent": {"Ni 3d": 68, "Ge 4p": 20, "Ca 3d": 5, "Ge 4s": 1, "the rest": 6}, "states_at_the_fermi_level_per_eV_per_atom_of_its_element": {"Ca 3d": 0.2, "Ni 3d": 0.5, "Ge 4s": 0.018, "Ge 4p": 0.24}}, "ground_state": {"method": "r²SCAN", "program": "our DFT code", "energy_above_hull_meV_per_atom": 0, "magnetic_order": "none"}, "notes_on_the_results": {"notes": ["Within 1.5 eV of the Fermi level the density of states, per eV and atom and averaged over about 0.1 eV, is highest (2.32) at −1.45 eV. Within 1.5 eV of the Fermi level it is lowest (0.31) at the upper end of that range."]}, "run_times": {"this_property": ["Our DFT code, r²SCAN single point with density of states, 2 runs (36 atoms, 5×5×5 k-mesh, 576-point k-mesh for the density of states): 2.0 to 2.2 min each on 16 vCPUs (AMD EPYC).", "Of these, the runs added for the analysis of the shells (methods run: r²SCAN) used 35 vCPU-minutes.", "Of these, the runs added for the analysis of the Fermi level (methods run: r²SCAN) used 33 vCPU-minutes.", "A calculation may also rest on runs that weren't added for it."]}}